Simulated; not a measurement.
{"series": "Responses to fields and strains: Fluorite oxides with 2 N on anion sites and 1 anion vacancy, in a cell of 32 formula units, as a (001) film at 0% strain", "what_changes": "the host", "about": "These values are gathered from the members' own records, and the series may have further members that aren't given here. A pair of members is compared in the methods that have both. The methods disagree on it if two put it in opposite orders, each by more than any stated margin, and it's otherwise too close to tell if one is within that margin. Signs are counted likewise. A percentage is null where the mean size is within the margin. Agreement between methods doesn't show that they're right.", "quantities": [{"quantity": "the polar phase's static permittivity normal to the film", "methods_and_checks": ["DFT, for one domain at 0 K, from structures that the learned potential PET-MAD proposed. Each functional has its own relaxations. Against measurements, the static permittivity of stress-free cells in r²SCAN+rVV10 had errors of −31 to +145% (8 values) in HfO2 and its alloys and −11 to +27% (6 values) in ZrO2 and its alloys."], "members": [{"member": "Hf0.5Zr0.5O2", "r²SCAN+rVV10": 24.0, "r²SCAN": 24.7, "PBEsol": 24.9, "LDA": 23.5}, {"member": "HfO2", "r²SCAN+rVV10": 21.6, "r²SCAN": 22.2, "PBEsol": 22.5, "LDA": 21.3}, {"member": "ZrO2", "r²SCAN+rVV10": 27.3, "r²SCAN": 28.1, "PBEsol": 28.0, "LDA": 26.4}], "agreement": {"margin": 0.3, "all methods": {"on_each_member's_sign": {"agree": 3, "disagree": 0}, "on_each_pair's_order": {"agree": 3, "disagree": 0}}, "r²SCAN against r²SCAN+rVV10": {"on_each_member's_sign": {"agree": 3, "disagree": 0}, "on_each_pair's_order": {"agree": 3, "disagree": 0}, "mean_difference": 0.7, "mean_absolute_difference_as_percent_of_the_mean_size": 2.9, "mean_absolute_difference_in_changes_between_members_as_percent_of_their_mean_size": 3.5}, "PBEsol against r²SCAN+rVV10": {"on_each_member's_sign": {"agree": 3, "disagree": 0}, "on_each_pair's_order": {"agree": 3, "disagree": 0}, "mean_difference": 0.833, "mean_absolute_difference_as_percent_of_the_mean_size": 3.4, "mean_absolute_difference_in_changes_between_members_as_percent_of_their_mean_size": 3.5}, "LDA against r²SCAN+rVV10": {"on_each_member's_sign": {"agree": 3, "disagree": 0}, "on_each_pair's_order": {"agree": 3, "disagree": 0}, "mean_difference": -0.567, "mean_absolute_difference_as_percent_of_the_mean_size": 2.3, "mean_absolute_difference_in_changes_between_members_as_percent_of_their_mean_size": 10.5}}}, {"quantity": "the polar phase's e33, in C/m²", "methods_and_checks": ["DFT, for one domain at 0 K, from structures that the learned potential PET-MAD proposed. Each functional has its own relaxations. Signs are for an axis along the polarisation, as counted from the fluorite structure. This quantity wasn't checked against measurements in HfO2 or ZrO2."], "members": [{"member": "Hf0.5Zr0.5O2", "r²SCAN+rVV10": -1.16, "r²SCAN": -1.02, "PBEsol": -1.1, "LDA": -1.26}, {"member": "HfO2", "r²SCAN+rVV10": -1.09, "r²SCAN": -0.98, "PBEsol": -1.05, "LDA": -1.17}, {"member": "ZrO2", "r²SCAN+rVV10": -1.26, "r²SCAN": -1.1, "PBEsol": -1.19, "LDA": -1.39}], "agreement": {"margin": 0.015, "all methods": {"on_each_member's_sign": {"agree": 3, "disagree": 0}, "on_each_pair's_order": {"agree": 3, "disagree": 0}}, "r²SCAN against r²SCAN+rVV10": {"on_each_member's_sign": {"agree": 3, "disagree": 0}, "on_each_pair's_order": {"agree": 3, "disagree": 0}, "mean_difference": 0.137, "mean_absolute_difference_as_percent_of_the_mean_size": 11.7, "mean_absolute_difference_in_changes_between_members_as_percent_of_their_mean_size": 29.4}, "PBEsol against r²SCAN+rVV10": {"on_each_member's_sign": {"agree": 3, "disagree": 0}, "on_each_pair's_order": {"agree": 3, "disagree": 0}, "mean_difference": 0.0567, "mean_absolute_difference_as_percent_of_the_mean_size": 4.8, "mean_absolute_difference_in_changes_between_members_as_percent_of_their_mean_size": 17.6}, "LDA against r²SCAN+rVV10": {"on_each_member's_sign": {"agree": 3, "disagree": 0}, "on_each_pair's_order": {"agree": 3, "disagree": 0}, "mean_difference": -0.103, "mean_absolute_difference_as_percent_of_the_mean_size": 8.8, "mean_absolute_difference_in_changes_between_members_as_percent_of_their_mean_size": 29.4}}}, {"quantity": "the polar phase's d33 with its plane clamped, in pm/V", "methods_and_checks": ["DFT, for one domain at 0 K, from structures that the learned potential PET-MAD proposed. Each functional has its own relaxations. Signs are for an axis along the polarisation, as counted from the fluorite structure. This quantity wasn't checked against measurements in HfO2 or ZrO2."], "members": [{"member": "Hf0.5Zr0.5O2", "r²SCAN+rVV10": -2.88, "r²SCAN": -2.54, "PBEsol": -2.85, "LDA": -3.14}, {"member": "HfO2", "r²SCAN+rVV10": -2.62, "r²SCAN": -2.35, "PBEsol": -2.63, "LDA": -2.83}, {"member": "ZrO2", "r²SCAN+rVV10": -3.26, "r²SCAN": -2.82, "PBEsol": -3.19, "LDA": -3.59}], "agreement": {"margin": 0.05, "all methods": {"on_each_member's_sign": {"agree": 3, "disagree": 0}, "on_each_pair's_order": {"agree": 3, "disagree": 0}}, "r²SCAN against r²SCAN+rVV10": {"on_each_member's_sign": {"agree": 3, "disagree": 0}, "on_each_pair's_order": {"agree": 3, "disagree": 0}, "mean_difference": 0.35, "mean_absolute_difference_as_percent_of_the_mean_size": 12.0, "mean_absolute_difference_in_changes_between_members_as_percent_of_their_mean_size": 26.6}, "PBEsol against r²SCAN+rVV10": {"on_each_member's_sign": {"agree": 3, "disagree": 0}, "on_each_pair's_order": {"agree": 3, "disagree": 0}, "mean_difference": 0.03, "mean_absolute_difference_as_percent_of_the_mean_size": 1.3, "mean_absolute_difference_in_changes_between_members_as_percent_of_their_mean_size": 12.5}, "LDA against r²SCAN+rVV10": {"on_each_member's_sign": {"agree": 3, "disagree": 0}, "on_each_pair's_order": {"agree": 3, "disagree": 0}, "mean_difference": -0.267, "mean_absolute_difference_as_percent_of_the_mean_size": 9.1, "mean_absolute_difference_in_changes_between_members_as_percent_of_their_mean_size": 18.8}}}, {"quantity": "the tetragonal phase's static permittivity normal to the film, with its fourfold axis in the film's plane", "methods_and_checks": ["DFT, for one domain at 0 K, from structures that the learned potential PET-MAD proposed. Each functional has its own relaxations. Against measurements, the static permittivity of stress-free cells in r²SCAN+rVV10 had errors of −31 to +145% (8 values) in HfO2 and its alloys and −11 to +27% (6 values) in ZrO2 and its alloys."], "members": [{"member": "Hf0.5Zr0.5O2", "note": "In r²SCAN+rVV10, r²SCAN and PBEsol the tetragonal cell has distorted with the cell's own period, and only 50 to 61% of the Hf and Zr that could have eight bonds keep them. That can halve its permittivity. The other methods are in a less distorted form. The tetragonal phase's ions don't respond linearly to fields of ±1 MV/cm in r²SCAN+rVV10, so its linear values may hold only for much smaller ones.", "r²SCAN+rVV10": 76.8, "r²SCAN": 149.1, "PBEsol": 77.6, "LDA": 61.8}, {"member": "HfO2", "note": "In every method the tetragonal cell has distorted with the cell's own period, and only 14 to 18% of the Hf and Zr that could have eight bonds keep them. That can halve its permittivity.", "r²SCAN+rVV10": 29.3, "r²SCAN": 30.2, "PBEsol": 30.9, "LDA": 29.2}, {"member": "ZrO2", "r²SCAN+rVV10": 59.4, "r²SCAN": 67.6, "PBEsol": 64.5, "LDA": 52.1}], "agreement": {"margin": 0.6, "all methods": {"on_each_member's_sign": {"agree": 3, "disagree": 0}, "on_each_pair's_order": {"agree": 3, "disagree": 0}}, "r²SCAN against r²SCAN+rVV10": {"on_each_member's_sign": {"agree": 3, "disagree": 0}, "on_each_pair's_order": {"agree": 3, "disagree": 0}, "mean_difference": 27.1, "mean_absolute_difference_as_percent_of_the_mean_size": 49.2, "mean_absolute_difference_in_changes_between_members_as_percent_of_their_mean_size": 150.3}, "PBEsol against r²SCAN+rVV10": {"on_each_member's_sign": {"agree": 3, "disagree": 0}, "on_each_pair's_order": {"agree": 3, "disagree": 0}, "mean_difference": 2.5, "mean_absolute_difference_as_percent_of_the_mean_size": 4.5, "mean_absolute_difference_in_changes_between_members_as_percent_of_their_mean_size": 9.1}, "LDA against r²SCAN+rVV10": {"on_each_member's_sign": {"agree": 3, "disagree": 0}, "on_each_pair's_order": {"agree": 3, "disagree": 0}, "mean_difference": -7.47, "mean_absolute_difference_as_percent_of_the_mean_size": 13.5, "mean_absolute_difference_in_changes_between_members_as_percent_of_their_mean_size": 31.4}}}, {"quantity": "the monoclinic phase's static permittivity normal to the film, with its long axis (when stress-free) along the film's normal and its twofold axis in the film's plane", "methods_and_checks": ["DFT, for one domain at 0 K, from structures that the learned potential PET-MAD proposed. Each functional has its own relaxations. Against measurements, the static permittivity of stress-free cells in r²SCAN+rVV10 had errors of −31 to +145% (8 values) in HfO2 and its alloys and −11 to +27% (6 values) in ZrO2 and its alloys."], "members": [{"member": "Hf0.5Zr0.5O2", "r²SCAN+rVV10": 15.9, "r²SCAN": 16.3, "PBEsol": 16.6, "LDA": 15.7}, {"member": "HfO2", "r²SCAN+rVV10": 14.9, "r²SCAN": 15.3, "PBEsol": 15.6, "LDA": 14.9}, {"member": "ZrO2", "r²SCAN+rVV10": 16.8, "r²SCAN": 17.3, "PBEsol": 17.5, "LDA": 16.5}], "agreement": {"margin": 0.2, "all methods": {"on_each_member's_sign": {"agree": 3, "disagree": 0}, "on_each_pair's_order": {"agree": 3, "disagree": 0}}, "r²SCAN against r²SCAN+rVV10": {"on_each_member's_sign": {"agree": 3, "disagree": 0}, "on_each_pair's_order": {"agree": 3, "disagree": 0}, "mean_difference": 0.433, "mean_absolute_difference_as_percent_of_the_mean_size": 2.7, "mean_absolute_difference_in_changes_between_members_as_percent_of_their_mean_size": 5.3}, "PBEsol against r²SCAN+rVV10": {"on_each_member's_sign": {"agree": 3, "disagree": 0}, "on_each_pair's_order": {"agree": 3, "disagree": 0}, "mean_difference": 0.7, "mean_absolute_difference_as_percent_of_the_mean_size": 4.4, "mean_absolute_difference_in_changes_between_members_as_percent_of_their_mean_size": 0.0}, "LDA against r²SCAN+rVV10": {"on_each_member's_sign": {"agree": 3, "disagree": 0}, "on_each_pair's_order": {"agree": 3, "disagree": 0}, "mean_difference": -0.167, "mean_absolute_difference_as_percent_of_the_mean_size": 1.1, "mean_absolute_difference_in_changes_between_members_as_percent_of_their_mean_size": 15.8}}}]}